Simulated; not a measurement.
{"formula": "Ag3CrCl2F6", "space_group": "C2/m", "property": "plasma frequency and Fermi velocity", "method": {"name": "r²SCAN+U (U = 1 eV on Cr)", "program": "The DFT code and BoltzTraP2 26.3.1", "known_error": "In our tests on 28 metals, its plasma frequencies missed the measured ones by 13% in the median and were mostly too high, most of all in the magnets Fe and FeSn, at 1.7 and 2.6 times the measured."}, "notes": ["BoltzTraP2 interpolated the bands from 2394 irreducible k-points. The sums over the Fermi surface are at 300 K, without spin–orbit coupling. The plasma frequency is Drude's, unscreened. All electrons are taken to have one mean free path λ, which isn't calculated. Correlations that make electrons heavier are left out.", "These figures depend on the U, and this method can leave a real Mott insulator metallic.", "These are the figures of the magnetic order that is given, and can change much with that order.", "The remaining notes are on the crystal's structure and ground state.", "r²SCAN+U can choose the wrong magnetic order, or give one to a crystal that really has none."], "caution": "Some of these results are doubtful; see the notes after them.", "values": {"plasma_frequency_eV": 0.91, "rms_fermi_velocity_1e5_m_per_s": 1.5, "resistivity_times_mean_free_path_1e-16_ohm_m2": 96.9, "lowest_plasma_frequency_eV": 0.63, "highest_plasma_frequency_eV": 1.29, "resistivity_times_mean_free_path_along_best_axis_1e-16_ohm_m2": 52.2, "resistivity_times_mean_free_path_along_worst_axis_1e-16_ohm_m2": 175, "spin_polarisation_of_current_percent": 94}, "structure": {"cell": {"a": 12.359, "b": 6.329, "c": 4.849, "beta": 91.97}, "sites": [["Ag", "2a", 0, 0, 0], ["Ag", "4f", 0.25, 0.25, 0.5], ["Cr", "2d", 0, 0.5, 0.5], ["Cl", "4i", 0.1882, 0, 0.845], ["F", "4i", 0.3771, 0, 0.2766], ["F", "8j", 0.0667, 0.2867, 0.2977]], "relaxed_in": "r²SCAN+U (U = 1 eV on Cr)", "starting_structure": "a calculated one from the Alexandria database"}, "ground_state": {"method": "r²SCAN+U", "program": "dft", "energy_above_hull_meV_per_atom": 18, "magnetic_order": "ferrimagnetic"}, "notes_on_the_results": {"notes": ["The plasma frequency is 1.29 eV along [10−1], 0.66 along b and 0.63 at 20° from the normal to the ab plane, with a root mean square of 0.91.", "The resistivity times λ is 52.2 × 10⁻¹⁶ Ω m² along [10−1], 165 at 22° from the normal to the ab plane and 175 along b, with a harmonic mean of 96.9.", "The mean plasma frequency is 0.90 eV for the majority spin and 0.15 eV for the minority spin, which add in squares. In these sums the two spins have 0.21 and 0.02 states per eV and atom, with root-mean-square velocities of 1.53 and 0.93 × 10⁵ m/s. With one relaxation time, the current's spin polarisation is 94%, in favour of the majority spin.", "In this method it has few carriers, whose number rests on a slight overlap of the bands, so these figures are only rough.", "The remaining notes are on the crystal's structure and ground state.", "The crystal comes out as a metal with its U, which suits insulators: a U favours moments, and an order of charges or orbitals that would open a gap can be missed."]}, "run_times": {"this_property": ["r²SCAN+U single point with band energies, 12 runs (12 atoms, 480 k-points, spin-polarised): from 21 s (bands at 311 k-points) to 74 s (bands at 479 k-points) on 16 vCPUs, summing to 11 min.", "BoltzTraP2, band interpolation and Boltzmann transport, 4 runs (12 atoms, 7 bands): from 5 s (112 irreducible k-points) to 26 s (2,394 irreducible k-points) on 4 vCPUs (AMD EPYC), summing to 43 s.", "Together these used 2.9 vCPU-hours."]}}